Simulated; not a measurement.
{"film": "amorphous In–Ga–Zn oxide (In:Ga:Zn = 1:1:4)", "defect": "one added H", "method": "Plane-wave PAW DFT in VASP 6.6.1, with the potentials In_d, Ga_d_GW, Zn, O and H, at 450 eV, in a periodic amorphous cell of about 72 metal atoms, made self-consistent at the one k-point (¼, ¼, ¼). Each run begins with a rough one in PBEsol, which in a charged cell gives a BRMIX warning, as it starts from neutral atoms. Every run is a single point at a structure that r²SCAN relaxed in our DFT code, in a cell that a learned potential had quenched. A defect's structure is a minimum from a search about one site. It needn't be the lowest there, nor its charge the stable one. The cell has one defect for about 100 O, and a uniform background cancels any charge. Its O are matched to the perfect film's by the least movement, which also names any vacant site, and a distance from the defect is from the nearest of that site and its H. The O K edge is the absorption of X-rays by one O's 1s electron, in the dipole approximation, as the mean of three polarisations. The cell is made self-consistent, without spin, with a whole 1s electron or half of one taken from that O and from the cell, in the meta-GGA r²SCAN or LAK. With that density held, the empty levels are found at four special k-points. A line's energy is its level, plus the cost in total energy of the whole hole in the same functional, plus one constant for each method, which puts crystalline ZnO's highest peak at 537.6 eV, the median of seven published spectra, which span 1.1 eV. Lines are Gaussians, 1 eV wide at half height, and there are no vibrations or excitations of a second electron. Everything is for 528 to 548 eV. The edge is where the cross-section first reaches 0.25 Mb, the mean energy is weighted by it, and a peak is a maximum that stands out by 3% of the highest. An initial-state shift is the depth of r²SCAN's 1s level with no hole, less the mean in the perfect cell. For that, the levels of the half of the atoms that lie furthest from the defect are aligned with the perfect cell's. The O is the hydroxyl's, or at a vacancy the one within 4 Å whose level the vacancy changes most, up or down. It's compared with the O at the same site of the perfect film. A film's spectrum would be the mean over all its O. The initial-state shifts aren't corrected for the charged defect's periodic images or background. In, Ga and Zn count as bonded to O within 2.65, 2.35 and 2.5 Å, and to H within 2.45, 2.2 and 2.25, and H to O within 1.3.", "film's_making": "The film is modelled by 6 cubic, periodic and stoichiometric cells of 156 atoms, with no surface and no hydrogen of their own. A learned potential cooled each from a melt, at 10 K/ps from 1,900 to 700 K, at no pressure. 2 more of this film's cells were dropped for beginning to crystallise. r²SCAN relaxed the cells to zero pressure, though a cube keeps a shear stress of about 1 GPa, and aged them: it put a vacancy (neutral, and +2) or a proton at each O, or a hydride beside each metal atom, relaxed, undid that and relaxed again, and kept any form that was over 0.04 eV lower with no O–O or metal–metal bond. A wider search can still find lower ones. A sputtered or ALD film isn't made so, and its structure may differ.", "known_errors": "At three sites in r²SCAN with a whole hole, a 3×3×3 mesh in place of the four k-points changed the cross-section by 1% on average, and moved the edge and peaks by at most 0.1 eV, though a faint peak can come or go. No larger cell was tried, and no second code has repeated a spectrum.", "lab_check": "Six measured peaks of crystalline β-Ga₂O₃, In₂O₃ and Mg(OH)₂ were compared with our nearest ones. On the scale that we had fixed beforehand, from the highest peaks of ZnO and MgO, r²SCAN's with a whole hole were 1.0 eV off on average, or 30% of the peaks' spacing, which misses our bar of 15%. That matched different peaks of MgO, so after seeing the spectra we set the scale here on ZnO alone. On it the miss is 0.5 eV (15%) with a whole hole in either functional, which is no fresh test. Half a hole does as well on the oxides, but gives no separate first peak in the hydroxide. The heights weren't checked, and we found no measured spectrum of a film like these or of a defect.", "series": "O K edges: added H atoms in amorphous In–Ga–Zn oxide (In:Ga:Zn = 1:1:4)", "cell": {"name": "cell 5, site 107", "atoms_with_no_defect": "In12 Ga12 Zn48 O84", "side_Å": 12.55, "film's_density_g/cm³": 5.7}, "charge": "+1", "hydrogen_is": "a hydroxyl", "atoms_within_4_Å_of_the_defect_or_described_below,_by_their_numbers_in_this_cell,_xyz_in_Å": "H 156: 0.00 0.00 0.00; O 141: -0.24 -0.78 -0.54; O 92: 0.49 0.55 1.88; Zn 55: 2.13 -0.33 1.08; Zn 63: 0.21 -2.41 0.46; Zn 28: -2.42 -0.47 -0.47; Zn 68: -0.08 -0.57 -2.60; O 112: -2.67 0.72 1.01; O 101: 3.00 0.62 -0.32; In 10: -1.52 0.59 2.74; O 107: -2.14 -0.02 -2.36; O 144: 2.07 -2.46 0.99; O 108: -1.61 2.79 -1.08; O 147: 0.50 1.19 -3.17; Zn 49: -2.40 2.70 0.70; Zn 53: 2.63 2.53 -0.50; O 123: -2.77 -2.43 -0.34; In 4: 0.94 2.71 2.40; O 90: 1.26 3.62 0.46; Ga 15: -2.42 1.81 -2.44; O 83: -1.35 2.78 2.41; Zn 50: 1.29 -0.18 3.70; O 93: 0.21 -3.81 -0.94; O 86: -2.08 -1.41 3.08; O 152: -0.81 -3.56 1.62", "O": "atom 141", "is": "a hydroxyl's O", "neighbours_(and_how_many_O_each_metal_has)": "Zn at 1.97 Å (4 O), Zn at 2.08 Å (5 O), Zn at 2.21 Å (5 O); H at 0.976 Å", "from_the_defect_Å": 0.98, "in_the_perfect_film": "Zn at 1.93 Å (4 O), Zn at 1.98 Å (5 O), Zn at 1.99 Å (4 O), Zn at 2.10 Å (5 O)", "moved_from_there_Å": 0.29, "initial-state_shift_in_r²SCAN_eV": 1.09, "of_which_the_change_from_the_perfect_film_eV": 1.15, "absorption_in_the_perfect_film": {"cross-section_in_Mb_at_every_0.5_eV_from_528_eV": {"r²SCAN, whole hole": "0.00 0.00 0.00 0.00 0.00 0.02 0.06 0.14 0.26 0.41 0.55 0.69 0.96 1.20 1.19 0.98 0.78 0.72 0.73 0.78 0.85 0.79 0.66 0.58 0.57 0.56 0.50 0.44 0.39 0.36 0.33 0.31 0.29 0.29 0.30 0.29 0.29 0.33 0.37 0.38 0.40", "r²SCAN, half a hole": "0.00 0.00 0.00 0.00 0.02 0.06 0.12 0.19 0.28 0.38 0.46 0.60 0.89 1.19 1.19 1.02 0.91 0.90 0.92 1.01 1.06 0.97 0.82 0.75 0.79 0.76 0.67 0.58 0.52 0.48 0.43 0.38 0.36 0.36 0.34 0.32 0.35 0.39 0.40 0.43 0.44", "LAK, whole hole": "0.00 0.00 0.00 0.00 0.00 0.02 0.07 0.16 0.28 0.43 0.57 0.73 1.02 1.21 1.14 0.92 0.75 0.70 0.71 0.75 0.80 0.73 0.61 0.54 0.54 0.53 0.47 0.41 0.37 0.34 0.32 0.29 0.28 0.29 0.30 0.29 0.29 0.33 0.37 0.39 0.40"}, "peaks_in_eV_(and_Mb)": {"r²SCAN, whole hole": "534.7 (1.23), 538.0 (0.85)", "r²SCAN, half a hole": "534.7 (1.23), 537.9 (1.06), 540.1 (0.79)", "LAK, whole hole": "534.6 (1.22), 537.9 (0.80)"}, "edge_eV": {"r²SCAN, whole hole": 531.95, "r²SCAN, half a hole": 531.85, "LAK, whole hole": 531.87}, "mean_energy_eV": {"r²SCAN, whole hole": 538.39, "r²SCAN, half a hole": 538.65, "LAK, whole hole": 538.32}}, "absorption_with_the_defect": {"cross-section_in_Mb_at_every_0.5_eV_from_528_eV": {"r²SCAN, whole hole": "0.00 0.00 0.00 0.00 0.00 0.00 0.00 0.00 0.00 0.02 0.08 0.23 0.39 0.52 0.68 0.98 1.37 1.56 1.45 1.16 0.92 0.84 0.88 0.85 0.89 0.88 0.72 0.56 0.45 0.37 0.32 0.30 0.29 0.28 0.27 0.26 0.28 0.29 0.30 0.34 0.39", "r²SCAN, half a hole": "0.00 0.00 0.00 0.00 0.00 0.00 0.00 0.00 0.01 0.04 0.11 0.20 0.30 0.38 0.44 0.60 0.90 1.18 1.28 1.25 1.11 1.04 1.00 1.02 1.19 1.25 1.12 0.93 0.75 0.59 0.49 0.44 0.39 0.36 0.35 0.34 0.34 0.33 0.34 0.38 0.42", "LAK, whole hole": "0.00 0.00 0.00 0.00 0.00 0.00 0.00 0.00 0.00 0.02 0.09 0.24 0.41 0.55 0.74 1.06 1.40 1.52 1.34 1.07 0.88 0.83 0.85 0.80 0.83 0.85 0.70 0.55 0.46 0.38 0.31 0.29 0.29 0.28 0.26 0.26 0.27 0.29 0.31 0.34 0.38"}, "peaks_in_eV_(and_Mb)": {"r²SCAN, whole hole": "536.5 (1.56), 540.2 (0.91)", "r²SCAN, half a hole": "537.1 (1.29), 540.4 (1.26)", "LAK, whole hole": "536.4 (1.52), 540.3 (0.86)"}, "edge_eV": {"r²SCAN, whole hole": 533.57, "r²SCAN, half a hole": 533.74, "LAK, whole hole": 533.53}, "mean_energy_eV": {"r²SCAN, whole hole": 539.11, "r²SCAN, half a hole": 539.8, "LAK, whole hole": 539.06}}, "change_from_the_perfect_film_eV": {"edge": {"r²SCAN, whole hole": 1.62, "r²SCAN, half a hole": 1.89, "LAK, whole hole": 1.66}, "mean energy": {"r²SCAN, whole hole": 0.72, "r²SCAN, half a hole": 1.15, "LAK, whole hole": 0.75}}, "run_times": ["r²SCAN ground state, with core levels and field gradients, in VASP, 2 runs (156 to 157 atoms): 428 to 602 s each on 16 vCPUs (AMD EPYC, Intel Xeon).", "r²SCAN single point with a core hole, and its absorption at that density, in VASP, 2 runs (156 to 157 atoms): 1,906 to 1,994 s each on 16 vCPUs (AMD EPYC, Intel Xeon).", "r²SCAN single point with half a core hole, and its absorption at that density, in VASP, 2 runs (156 to 157 atoms): 1,596 to 1,829 s each on 16 vCPUs (AMD EPYC, Intel Xeon).", "LAK single point with a core hole, and its absorption at that density, in VASP, 2 runs (156 to 157 atoms): 1,863 to 2,077 s each on 16 vCPUs (Intel Xeon).", "LAK ground state, with core levels and field gradients, in VASP, 2 runs (156 to 157 atoms): 731 to 857 s each on 16 vCPUs (AMD EPYC)."]}